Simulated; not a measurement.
{"formula": "Cd2ZnSe2S", "space_group": "Cmc2_1", "property": "lattice thermal conductivity", "of": {"temperature_K": 300}, "method": {"name": "the phonons' Boltzmann equation with three-phonon, four-phonon and isotope scattering, and wave-like tunnelling between branches, on forces from r²SCAN+rVV10", "program": "The DFT code, phono3py 4.13 and FourPhonon 1.3, with our own scripts for the force constants", "known_error": "In our test of r²SCAN near 300 K on 44 crystals that are bonded in three dimensions, it lay typically 13% above single crystals' measured values and 50% above polycrystals', and one in ten was off by a factor of 2."}, "notes": ["Cd and Zn are ordered here on sites with like surroundings, over which a real sample may mix them at random. The conductivity is the ordered model's. Scattering by disorder is left out, so the disordered alloy's may be several times lower, above all where it mixes unlike masses.", "The conductivity is a mean over directions, for the perfect lattice as it is at 0 K, whether or not that survives to this temperature.", "The force constants were fitted to the forces in 118 randomly displaced supercells, with Born charges found by perturbation theory with r²SCAN.", "The strongest bonds set the cubic forces' share, which says little of a loosely held atom.", "The carriers' medians are weighted by the heat that each mode carries, and that of the free path needn't be the product of the other two. These medians follow whichever modes still carry the heat, so more scattering can raise them.", "Branches are counted from the lowest at each wavevector.", "The phonons' mesh has 810 wavevectors, and a listed mode's share of the heat is that of all its equivalent wavevectors together. The modes nearest Γ also stand for the longer waves that the mesh misses, so their shares, and those of the lowest frequencies, depend on the mesh. The four-phonon rates are sampled at random, so the lifetime and share of a mode that is scattered mostly that way can be far off.", "Tunnelling between branches is in the conductivity, and is left out of the shares of the heat and of the medians.", "The grains' walls are taken to scatter every phonon. The values by axis within one grain have the bulk crystal's tunnelling.", "Wavevectors q are in the reciprocal axes of the conventional cell.", "The remaining notes are on the crystal's structure and ground state.", "The gap in r²SCAN+rVV10 is typically 20 to 30% too narrow, by our tests."], "structure": {"cell": {"a": 12.505, "b": 7.166, "c": 6.708}, "sites": [["Cd", "8b", 0.1588, 0.1754, 0], ["Zn", "4a", 0, 0.3515, 0.4833], ["Se", "8b", 0.1557, 0.1793, 0.6059], ["S", "4a", 0, 0.3563, 0.1348]], "relaxed_in": "r²SCAN+rVV10", "starting_structure": "a calculated one from the Alexandria database"}, "values": {"conductivity_W_per_m_K": 4.8, "conductivity_by_axis_W_per_m_K": {"a": 4.5, "b": 5.0, "c": 5.0}, "isotopically_pure_conductivity_W_per_m_K": 4.9, "conductivity_in_100_nm_grains_W_per_m_K": 2.2, "conductivity_by_axis_within_one_100_nm_grain_W_per_m_K": {"a": 1.9, "b": 2.2, "c": 2.3}, "frequency_below_which_heat_is_carried_in_100_nm_grains_cm-1": {"50%": 38, "90%": 101}, "percent_of_heat_by_the_lowest_three_branches_in_100_nm_grains": 55, "lattice_thermal_diffusivity_mm2_per_s": 3.1, "isochoric_heat_capacity_MJ_per_m3_K": 1.56, "heat_carriers": {"median_free_path_nm": 180, "median_speed_km_per_s": 1.7, "median_lifetime_ps": 87, "percent_of_heat_capacity_that_carries_half_the_heat": 0.48}, "frequency_below_which_heat_is_carried_cm-1": {"50%": 27, "90%": 68}, "percent_of_heat_by_frequency_cm-1": {"0 to 20": 26, "20 to 30": 35, "30 to 40": 15, "40 to 50": 8, "50 to 60": 4, "60 to 70": 2, "70 to 80": 2, "80 to 90": 1, "90 to 100": 1, "over 100": 5}, "percent_of_heat_by_branch": {"1": 26, "2": 29, "3": 23, "4": 3, "5": 2, "6": 2, "7 to 36": 15}, "modes_that_carry_the_most_heat": [{"branch": 3, "at": "q = (1/5, 0, 0)", "equivalent_wavevectors": 2, "frequency_cm-1": 22, "speed_km_per_s": 4.0, "lifetime_ps": 180, "percent_of_heat": 3.7}, {"branch": 3, "at": "q = (0, 1/9, 0)", "equivalent_wavevectors": 2, "frequency_cm-1": 21, "speed_km_per_s": 4.0, "lifetime_ps": 170, "percent_of_heat": 3.3}, {"branch": 3, "at": "q = (1/5, 1/9, 0)", "equivalent_wavevectors": 4, "frequency_cm-1": 30, "speed_km_per_s": 3.9, "lifetime_ps": 91, "percent_of_heat": 3.0}, {"branch": 3, "at": "q = (0, 1/9, 1/9)", "equivalent_wavevectors": 4, "frequency_cm-1": 30, "speed_km_per_s": 3.8, "lifetime_ps": 87, "percent_of_heat": 2.8}, {"branch": 3, "at": "q = (0, 0, 1/9)", "equivalent_wavevectors": 2, "frequency_cm-1": 25, "speed_km_per_s": 4.3, "lifetime_ps": 100, "percent_of_heat": 2.8}, {"branch": 3, "at": "q = (1/5, 1/9, 1/9)", "equivalent_wavevectors": 8, "frequency_cm-1": 36, "speed_km_per_s": 3.6, "lifetime_ps": 51, "percent_of_heat": 2.7}, {"branch": 2, "at": "q = (1/5, 1/9, 1/9)", "equivalent_wavevectors": 8, "frequency_cm-1": 18, "speed_km_per_s": 2.1, "lifetime_ps": 140, "percent_of_heat": 2.5}, {"branch": 2, "at": "q = (0, 1/9, 1/9)", "equivalent_wavevectors": 4, "frequency_cm-1": 17, "speed_km_per_s": 2.2, "lifetime_ps": 210, "percent_of_heat": 2.4}], "heat_capacity_weighted_anharmonic_linewidth_percent_of_frequency": 2.1, "cubic_forces_at_classical_thermal_displacements_percent_of_harmonic": 23, "four_phonon_percent_of_heat_carrying_phonons_scattering": 24, "tunnelling_percent_of_conductivity": 2}, "ground_state": {"method": "r²SCAN+rVV10", "program": "dft", "energy_above_hull_meV_per_atom": 22, "magnetic_order": "none"}, "notes_on_the_results": {"notes": ["The conductivity would be 36% higher without four-phonon scattering, and 1% lower in the relaxation-time approximation.", "Our own correction for the longest sound waves, which phono3py's mesh samples poorly, gives 15% of the conductivity.", "Tunnelling isn't calculated again for the mean values without four-phonon scattering, with one isotope of each element and in grains, but is held at 0.10 W/(m K).", "By the fitted force constants, the lowest optical mode at Γ is 39 cm⁻¹, moving the atoms mostly along a, with 61% of its kinetic energy on Cd and 28% on Se; and the lowest mode of the waves that double the cell, at q = (0, 0, 1/2), is 31 cm⁻¹, with 63% of its kinetic energy on Cd and 29% on Se. Under 40 cm⁻¹ the fit can be off by tens of cm⁻¹, and can hide a weak instability.", "A separate calculation of its harmonic spectrum, by frozen waves, found no imaginary mode at its own wavevectors."]}, "run_times": {"this_property": ["Drawing of randomly displaced supercells: 1 s on 4 vCPUs (Intel Xeon).", "r²SCAN+rVV10 single point, 122 runs: from 10 s (36 atoms, 2×2×2 k-mesh) to 48 s (60 atoms, 9 k-points) on 16 vCPUs, summing to 46 min.", "r²SCAN DFPT permittivity and Born charges with their ground state (12 atoms, 96 k-points, further k-points of its own for the field's response): 3.4 min on 4 vCPUs (Intel Xeon 6975P-C).", "phono3py and FourPhonon, phonon Boltzmann transport with three-phonon scattering and randomly sampled four-phonon processes, after a fit of force constants to given forces (12 atoms, 810 three-phonon q-points): 4.0 min on 16 vCPUs (AMD EPYC).", "Together these used 14 vCPU-hours."]}}